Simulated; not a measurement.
{"formula": "NaPF6", "space_group": "Fm-3m", "property": "spin–orbit splittings at the band edges", "method": {"name": "r²SCAN with spin–orbit coupling", "program": "dft", "known_error": "In our tests on 11 semiconductors with no atom heavier than tellurium, r²SCAN's split-off energies were typically 5% under the measured ones (in Carrier and Wei, arXiv:cond-mat/0403409), while its gaps are usually too narrow, and its spin splittings have had only one test against measurement (Sakano et al., arXiv:1205.3005)."}, "notes": ["The bands, and so the gap, were made self-consistent with spin–orbit coupling, with no atom moved.", "The crystal has an inversion, which with time reversal keeps every level twofold, so no band's spins are split.", "The remaining notes are on the crystal's structure and ground state.", "A real form can lie above another if it is made at high pressure or temperature. DFT can also misrank two forms, as r²SCAN puts rutile above anatase, and hcp Co above bcc.", "The gap of a halide in r²SCAN is typically 25 to 35% too narrow, by our tests."], "caution": "The crystal's structure or ground state is in some doubt; see the notes after the results.", "values": {"r²SCAN_gap_without_the_coupling_eV": 8.4, "r²SCAN_gap_with_the_coupling_eV": 8.39, "valence_top_at": "Γ", "conduction_bottom_at": "Γ", "valence_split_off_energy_eV": 0.035, "valence_spin_splitting_meV": 0, "valence_spin_splitting_coefficient_α_eV_Å": 0, "conduction_spin_splitting_meV": 0, "conduction_spin_splitting_coefficient_α_eV_Å": 0}, "structure": {"cell": {"a": 7.759}, "sites": [["Na", "4a", 0, 0, 0], ["P", "4b", 0.5, 0.5, 0.5], ["F", "24e", 0.292, 0, 0]], "relaxed_in": "r²SCAN", "starting_structure": "a measured one from the Crystallography Open Database"}, "ground_state": {"method": "r²SCAN", "program": "dft", "energy_above_hull_meV_per_atom": 8, "magnetic_order": "none"}, "notes_on_the_results": {"notes": ["Without the coupling, the valence edge at Γ is a threefold level. With it, the edge there is fourfold, counting spins, and a twofold level lies 35 meV lower, which is the split-off energy.", "Without the coupling, the conduction edge isn't a threefold level that lies clear of the other bands, so it gets no split-off energy.", "The remaining notes are on the crystal's structure and ground state.", "Its volume ends 6% larger than in the measured structure from which it began, which is beyond the usual error.", "The crystal lies 8 meV per atom above another structure of this formula, one built by analogy with a form of NaAsF₆, in space group R-3."]}, "run_times": {"this_property": ["r²SCAN+SOC single point with band energies (8 atoms, 5×5×5 k-mesh, with a search for the band edges over many further k-points): 5 s on 16 vCPUs (AMD EPYC)."]}}